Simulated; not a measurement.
{"formula": "Pd6AuIn5", "space_group": "Immm", "property": "Mössbauer parameters", "of": {"nucleus": "197Au"}, "method": {"name": "r²SCAN", "program": "dft", "known_error": "Those of linear gold(I) were 11 to 38% too small, and those of square-planar gold(III) up to 1.9 mm/s off, most of all where the measured one is near zero."}, "notes": ["Spin–orbit coupling is left out, which can move the gradients at and beside Au and In. In our tests it moved some heavy elements' by next to nothing, and Bi's in Bi₂Se₃ by over half."], "values": {"sites": {"Au": {"isomer_shift_mm_per_s": null, "quadrupole_splitting_mm_per_s": -0.24, "Vzz_1e21_V_per_m2": -2.24, "asymmetry": 0.05, "Vzz_axis": "along b"}}}, "structure": {"cell": {"a": 4.523, "b": 6.709, "c": 13.595}, "sites": [["Pd", "4g", 0, 0.2666, 0], ["Pd", "8l", 0, 0.2414, 0.328], ["Au", "2b", 0, 0.5, 0.5], ["In", "2c", 0.5, 0.5, 0], ["In", "4i", 0, 0, 0.1555], ["In", "4j", 0.5, 0, 0.3306]], "relaxed_in": "r²SCAN", "starting_structure": "a calculated one from the Alexandria database"}, "ground_state": {"method": "r²SCAN", "program": "dft", "energy_above_hull_meV_per_atom": 8, "magnetic_order": "none"}, "notes_on_the_results": {"notes": ["The parameters are for atoms at rest. Velocities are for the γ ray of 77.3 keV. The splitting has the sign of eQVzz, for the ground level's tabulated quadrupole moment Q of +547 mb (Stone, IAEA, INDC(NDS)-0833, 2021).", "At Au the isomer shift comes out as −0.25 mm/s.", "At Au, a coarser mesh of k-points changes the quadrupole splitting by 0.04 mm/s.", "By Löwdin's projections in the DFT code, Au's d orbitals hold 9.72 electrons, and dxy + dx²−y² − (dxz + dyz)/2 − dz² is −0.01, with z along the axis of Vzz. These counts move charge from anions to cations, so they compare only between sites with like neighbours, and to about 0.03 electron. A positive imbalance makes Vzz more positive, but uneven p orbitals, which aren't counted, often outweigh it.", "The isomer shift is against a source in Pt, from the density at the nucleus by a straight line that is fitted to the measured shifts of 12 sites. It misses those by nearly a fifth of their range, so the shift isn't given as a value."]}, "run_times": {"this_property": ["r²SCAN single point with electric field gradients (12 atoms, 960 k-points): 4.6 min on 4 vCPUs (Intel Xeon).", "r²SCAN single point with electric field gradients on a coarser k-mesh as a check (12 atoms, 432 k-points): 43 s on 4 vCPUs (Intel Xeon).", "r²SCAN single point (12 atoms, 432 k-points): 49 s on 4 vCPUs (AMD EPYC).", "Together these used 24 vCPU-minutes."]}}